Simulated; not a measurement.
{"material": "amorphous Y₂O₃", "defect": "interstitial Al", "method": "These results are calculated by density functional theory, in the hybrid HSE06 unless a key names another functional. The film is modelled by 6 periodic cells, with no surface, which were chosen from 12 for a low energy and a wide gap. First the learned potential PET-MAD-S 1.6 quenched them from the melt at about 600 K/ps, with springs to keep hot anions from pairing. r²SCAN then aged each by keeping whichever of over 100 local disturbances lowered it, and r²SCAN+rVV10 relaxed it to zero stress. Plain r²SCAN then relaxed its atoms once more. Each site is a random hollow of a cell. The film only relaxes about the defect, and isn't melted or annealed with it, so an impurity that was there during growth may be bonded otherwise. The search can move the defect by a bond or more, and to another place at each charge. Our plane-wave PAW DFT code relaxed each charge at fixed volume and spin, first in r²SCAN (500 eV) from distorted starts and from the neighbouring charges' structures, and then in HSE06 (450 eV) from the best of those, at the k-point (¼, ¼, ¼), with Γ too for the band edges. Spin–orbit coupling and zero-point motion are left out. Charged cells have Kumagai and Oba's correction, and vertical levels that of Gake et al., both in our own code, with the film's dielectric constants from perturbation theory in r²SCAN, at Γ in one to three of its cells. A carrier that is trapped away from the defect gets a point charge of its own, even in a neutral cell. With a distant carrier the correction is rough, and can be off by more than the error stated below.", "known_error": "In our tests, mostly on vacancies, H and main-group guests in oxides and nitrides, a site's thermodynamic level in HSE06 moved by 0.05 eV in VASP at the same structures (root mean square), by 0.2 in a cell four times as large, and by 0.2 with 60% more starts, which moved a mean of six sites by 0.1. Most hardly moved, and a few by 1 eV or more. Those starts moved HSE06's vertical levels by 0.4 eV, and formation energies in both HSE06 and r²SCAN by 0.2, apart from two sites in Si₃N₄. Where we compared them, HSE06's gaps of such cells lay from about 1.5 eV under measured ones (SiO₂ and AlN) to about 1 over (Nb₂O₅), so whether a level near an edge is in a real film's gap isn't settled.", "check_against_measurements": "In HSE06, eleven vertical levels in amorphous oxides were 0.9 eV from measured absorption, photoemission and detrapping energies (root mean square), which misses our bar of 0.6, though an absorption also has the attraction that these leave out. The error in a change was 1.2 eV, against 2.1 for predicting none. HSE06's thermodynamic levels in two silicate glasses failed against redox potentials in melts: under 80% of pairs were in order, and changes were worse than predicting none. A melt compensates each charge and these cells don't, and the errors follow the defect's charge, by about 1 eV for each unit.", "definitions": "A level is the Fermi level at which two relaxed charges are equal in energy, whatever barrier lies between them. A vertical level keeps the atoms of its first charge, and has no attraction between electron and hole. Each method's edges are its own highest filled and lowest empty levels of the same cell with nothing added. They can be tail states, and they and the film's own traps can lie on the miscoordinated atoms that a fast quench leaves. U is the level at which a charge gains an electron less that at which it loses one. It is given only at sites where every carrier is on or beside the defect, and the spin on the Al changes in both steps with no bond between anions made or broken, so its mean needn't be the difference of the mean levels. A carrier counts as spread if under about half of it lies in a sphere of 15 atoms' volume. So small a cell can't hold a shallow, hydrogen-like state. A state with no unpaired electron is spin-restricted. Each method has its own state of each charge, which is the lowest that it found, except that one with a spread carrier has to be 0.7 eV lower to count, and one with a carrier trapped elsewhere 0.5 eV. Charges that weren't tried can be lower, as the film itself can trap further carriers. A bond is any contact within 0.45 Å of the covalent radii's sum that no third atom bridges at over 80°. But two cations, or two anions, that have two N or O neighbours in common count as bonded only if they share a filled orbital near the gap. Formation energies have the Fermi level at the method's own valence edge, and exchange atoms with fcc Al. They leave out what the glass itself gained, where undoing the defect shows a gain. If the Al held all the change, its formal valence would be the charge.", "charges_tried": ["+3", "+2", "+1"], "sites": 5, "further_sites_left_out_as_their_cells_began_to_crystallise_in_the_search": ["site 1 of 6"], "levels": [{"charges": "+3/+2", "above_valence_edge_in_hse06_ev": {"mean": 4.39, "standard_deviation": 0.04, "sites": 5}, "below_conduction_edge_in_hse06_ev": {"mean": 0.77, "standard_deviation": 0.13, "sites": 5}, "above_valence_edge_by_site_in_hse06_ev": [4.34, 4.37, 4.45, 4.41, 4.36], "above_valence_edge_where_all_carriers_are_on_or_beside_the_defect_in_hse06_ev": {"mean": 4.39, "standard_deviation": 0.05, "sites": 4}, "above_valence_edge_in_r2scan_ev": {"mean": 3.63, "standard_deviation": 0.19, "sites": 5}, "notes_on_hse06": ["At 1 of the 5 sites a carrier lies mainly on the film's atoms beyond the defect's first neighbours at charge +2, in a trap that the film has anyway or that the defect made."]}, {"charges": "+2/+1", "above_valence_edge_in_hse06_ev": {"mean": 3.66, "standard_deviation": 0.44, "sites": 5}, "below_conduction_edge_in_hse06_ev": {"mean": 1.49, "standard_deviation": 0.36, "sites": 5}, "above_valence_edge_by_site_in_hse06_ev": [3.9, 4.32, 3.39, 3.51, 3.21], "above_valence_edge_where_all_carriers_are_on_or_beside_the_defect_in_hse06_ev": {"mean": 3.5, "standard_deviation": 0.29, "sites": 4}, "above_valence_edge_in_r2scan_ev": {"mean": 2.93, "standard_deviation": 0.36, "sites": 5}, "notes_on_hse06": ["At 1 of the 5 sites a carrier lies mainly on the film's atoms beyond the defect's first neighbours at charge +2, in a trap that the film has anyway or that the defect made."]}, {"charges": "+3/+1", "above_valence_edge_in_hse06_ev": {"mean": 4.03, "standard_deviation": 0.21, "sites": 5}, "below_conduction_edge_in_hse06_ev": {"mean": 1.13, "standard_deviation": 0.15, "sites": 5}, "above_valence_edge_by_site_in_hse06_ev": [4.12, 4.35, 3.92, 3.96, 3.79], "above_valence_edge_in_r2scan_ev": {"mean": 3.28, "standard_deviation": 0.24, "sites": 5}}], "vertical_levels": [{"from_charge": "+2", "to_charge": "+3", "above_valence_edge_in_hse06_ev": {"mean": 2.27, "standard_deviation": 0.5, "sites": 4}, "below_conduction_edge_in_hse06_ev": {"mean": 2.85, "standard_deviation": 0.55, "sites": 4}, "above_valence_edge_by_site_in_hse06_ev": [2.32, null, 1.55, 2.64, 2.57], "notes_on_hse06": ["At 1 of the 5 sites there is no value, as a carrier lay away from the defect, the orbital nearest the gap wasn't the defect's, the changed state wasn't found on it, or a calculation failed. The mean leaves such sites out."]}, {"from_charge": "+2", "to_charge": "+1", "above_valence_edge_in_hse06_ev": {"mean": 4.71, "sites": 1}, "below_conduction_edge_in_hse06_ev": {"mean": 0.44, "sites": 1}, "above_valence_edge_by_site_in_hse06_ev": [null, null, 4.71, null, null], "notes_on_hse06": ["At 4 of the 5 sites there is no value, as a carrier lay away from the defect, the orbital nearest the gap wasn't the defect's, the changed state wasn't found on it, or a calculation failed. The mean leaves such sites out."]}, {"from_charge": "+1", "to_charge": "+2", "above_valence_edge_in_hse06_ev": {"mean": 1.95, "standard_deviation": 0.16, "sites": 5}, "below_conduction_edge_in_hse06_ev": {"mean": 3.2, "standard_deviation": 0.16, "sites": 5}, "above_valence_edge_by_site_in_hse06_ev": [2.17, 1.85, 2.07, 1.85, 1.82]}], "u_by_charge_in_hse06_ev": {"+2": {"mean": -0.89, "standard_deviation": 0.32, "sites": 4}}, "states_in_hse06": [{"charge": "+3", "sites_where_it_is_the_lowest_of_the_charges_tried_somewhere_in_the_gap": 5, "sites_by_unpaired_electrons": {"0": 5}, "bonds_of_the_added_Al": {"O": {"mean_number": 4.2, "mean_length_angstrom": 1.8}}, "formation_energy_in_r2scan_ev": {"mean": -8.33, "standard_deviation": 0.82, "sites": 5}}, {"charge": "+2", "sites_by_where_its_carriers_lie": {"on or beside the defect": 4, "some trapped elsewhere in the film": 1}, "sites_where_it_is_the_lowest_of_the_charges_tried_somewhere_in_the_gap": 0, "sites_by_unpaired_electrons": {"1": 5}, "sites_by_element_with_most_spin": {"Al": 4, "Y": 1}, "the_guests_spin_and_bonds_are_of": "the 4 of these sites with no carrier elsewhere", "spin_on_the_added_Al_where_the_state_has_unpaired_electrons": {"mean": 0.34, "standard_deviation": 0.1, "sites": 4}, "bonds_of_the_added_Al": {"O": {"mean_number": 3.8, "mean_length_angstrom": 1.83}, "Y": {"mean_number": 1.0, "mean_length_angstrom": 2.98}}, "formation_energy_in_r2scan_ev": {"mean": -4.7, "standard_deviation": 0.73, "sites": 5}}, {"charge": "+1", "sites_by_where_its_carriers_lie": {"on or beside the defect": 5}, "sites_where_it_is_the_lowest_of_the_charges_tried_somewhere_in_the_gap": 5, "sites_by_unpaired_electrons": {"0": 5}, "bonds_of_the_added_Al": {"O": {"mean_number": 3.0, "mean_length_angstrom": 1.83}, "Y": {"mean_number": 1.2, "mean_length_angstrom": 3.14}}, "formation_energy_in_r2scan_ev": {"mean": -1.77, "standard_deviation": 0.93, "sites": 5}}], "film": {"cells": 6, "atoms_in_a_cell": {"O": 63, "Y": 42}, "atoms_of_all_its_cells_by_number_of_bonds_in_r2scan": {"O": {"3": 35, "4": 296, "5": 45, "6": 2}, "Y": {"5": 39, "6": 160, "7": 53}}, "density_in_r2scan_rvv10_g_per_cm3": 5.09, "static_dielectric_constant_in_r2scan": 17.94, "electronic_dielectric_constant_in_r2scan": 3.91, "gap_in_hse06_ev": 5.2, "gap_in_r2scan_ev": 4.19, "cells_found_to_trap_one_hole_stably_with_nothing_added_in_hse06": "6 of 6", "level_of_that_hole_above_valence_edge_in_hse06_ev": {"mean": 0.88, "standard_deviation": 0.12, "sites": 6}, "cells_found_to_trap_one_electron_stably_with_nothing_added_in_hse06": "6 of 6", "level_of_that_electron_above_valence_edge_in_hse06_ev": {"mean": 4.74, "standard_deviation": 0.13, "sites": 6}}, "run_times": ["a batch of r²SCAN relaxations in our DFT code, 139 runs (105 to 106 atoms): 16 to 787 s each on 16 vCPUs (AMD EPYC, Intel Xeon).", "a batch of r²SCAN single points in our DFT code, 6 runs (105 atoms): 10 to 14 s each on 16 vCPUs (AMD EPYC).", "a batch of HSE06 relaxations in our DFT code, 37 runs (105 to 106 atoms): 95 to 1,545 s each on 16 vCPUs (AMD EPYC, Intel Xeon).", "a batch of HSE06 single points in our DFT code, 12 runs (105 to 106 atoms): 34 to 516 s each on 16 vCPUs (AMD EPYC)."]}